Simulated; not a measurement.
{"material": "amorphous SiO₂/largely crystalline HfO₂ with an oxide layer of Ga, at 10.9×10¹⁴ cations/cm²", "family": "thinner and thicker dipole layers between amorphous silica and largely crystalline hafnia", "design": {"dopant": "Ga", "codopant": null, "share": 50, "cations": 12}, "added_cations_1e14_per_cm2": {"Ga": 10.88}, "method": "Learned potentials made this structure. NEP89 quenched the two films, and PET-MAD relaxed them, and then, with every mass set to 25 u, melted the middle of the stack at 5000 K, held it at 3200 K for 4.5 ps, cooled it to 1400 K in 9 ps and then to 100 K, and relaxed it. r²SCAN at 500 eV (PAW, Γ point, dipole correction) then relaxed it for up to 12 steps, towards 0.12 eV/Å. Atoms tagged 0 stayed where the potentials put them, and those tagged 2 moved as one body. The undoped stacks' and crystalline oxides' values were calculated beforehand in the DFT code, with the same PAW files. A threshold shift is the vacuum step of a blank, which is the same stack with a layer of HfO₂, less this stack's. The blank's layer has as many cations as this one. What HSE06 adds to the blank is taken from a blank with eight. No cell was tested for whether bonds still join the silica to the hafnia.", "check_against_measurements": "At this dose the method failed its check. With La, Al and Y, mean shifts from the blank were 0.37 V off, where predicting no shift gives 0.29, though the three came out in the measured order. From the stack with no layer, which wasn't the check's zero, they were 0.20 V off. The measured values were interpolated or scaled from other doses, and the other elements and quantities are unchecked at this one. No measured shift was compared for Ga.", "limits": "There is no silicon channel, gate metal or fixed charge, and the layer was put at the interface by hand. The potentials have no explicit long-range electrostatics. PET-MAD's energies favour large dipoles more than r²SCAN's do, so it probably exaggerates differences between layers. The slab's free faces can set its gap. The melt's height is fixed by an assumed volume for each oxide, which the added thickness mostly repeats.", "note": "This is one small glass. Its step scatters from glass to glass by 0.6 to 1.2 V, depending on the layer, so only the mean of many is a prediction. A state's shares are as the DFT code divides it among the atoms, and another division would give other shares.", "zero_of_the_shifts": "The blank only adds HfO₂ to HfO₂, which should shift nothing, yet its vacuum step lies 0.41 ± 0.05 V from that of the stack with no layer, for an unknown cause. So the zero of these shifts is unsure by about that much, and those from the blank were mostly more negative than the measured ones.", "threshold_shift_of_all_cells_V": {"mean": 0.132, "standard_error": 0.076, "cells": 128, "mean_from_the_stack_with_no_layer": 0.542}, "r2SCAN": {"vacuum_step_hafnia_less_silica_eV": -0.633, "slab_gap_eV": 3.117, "highest_filled_state_shares": {"O": 0.95, "Si": 0.0, "Hf": 0.05, "Ga": 0.0}, "lowest_empty_state_shares": {"O": 0.58, "Si": 0.05, "Hf": 0.03, "Ga": 0.34}, "threshold_shift_V": -1.913, "largest_force_left_eV_per_angstrom": 0.076, "dopants": {"Ga": {"effective_coordination_number": 4.07, "oxygen_bond_angstrom": 1.878, "share_of_its_oxygens_on_Si": 0.37, "share_of_its_oxygens_on_Hf": 0.66}}, "Si_O_Si_bridges": 41, "oxygens_on_one_Si": 14, "O_O_bonds": 0}, "structure_from_the_learned_potentials": {"cell_angstrom": [10.5, 10.5, 30.0], "elements": "O O Si O O O O Si Si O O Si O O O Si O O Si Si Si O O Si O O O Si O O Si Si O O O O O Si Si O O O Si Si O O Si O O Si O O O O O O O O O Si O Si Si O O O O Si Si O O Si Hf O O O Hf Hf O O O Hf O Hf O Hf Hf O O Hf Hf O O O O Hf O O O O Hf Hf O Hf Hf O O O O O O O O O Hf Hf Hf Hf O O O O O Hf O O Hf O O O O Hf O O O Hf Hf O O O Hf O O O O Ga O Ga O Ga O O Ga O O O Ga O Ga Ga O Ga O O Ga O Ga Ga Ga O O O O O", "tags": "100010111010110001101101111100110011101101010001000101011110010100001000112212121111212222222122211212122112112211121222122111111112122211221221111111111111111111111111111111", "positions_angstrom": [[6.167, 0.866, 11.054], [0.514, 7.755, 8.207], [7.578, 5.099, 6.245], [5.448, 2.96, 7.599], [0.114, 0.048, 10.884], [6.96, 9.418, 6.028], [7.902, 5.3, 11.664], [7.701, 8.52, 11.838], [3.459, 0.052, 9.603], [1.35, 4.02, 5.661], [1.278, 10.163, 13.119], [0.034, 3.964, 6.645], [0.479, 2.66, 10.324], [4.719, 0.557, 13.959], [3.249, 5.728, 5.891], [6.077, 6.374, 8.499], [7.47, 6.648, 5.671], [9.606, 6.138, 9.662], [9.928, 1.393, 10.292], [3.808, 7.034, 6.655], [4.108, 3.973, 11.567], [8.097, 9.72, 12.9], [5.039, 7.69, 5.826], [7.127, 8.955, 16.248], [9.547, 2.736, 16.179], [7.325, 9.16, 10.413], [4.695, 3.023, 15.226], [6.393, 6.001, 11.613], [6.71, 7.757, 7.932], [0.316, 5.029, 7.837], [6.274, 10.295, 9.857], [4.198, 2.078, 13.942], [4.504, 6.445, 8.029], [2.979, 3.756, 7.732], [4.482, 2.686, 12.492], [2.759, 0.107, 11.069], [9.059, 7.644, 11.75], [4.164, 3.02, 8.556], [9.225, 6.129, 11.21], [8.393, 9.929, 15.866], [4.05, 3.232, 5.408], [1.723, 6.143, 10.019], [5.555, 2.891, 5.993], [1.393, 9.861, 11.539], [9.461, 0.794, 8.839], [3.743, 1.508, 8.964], [9.966, 0.881, 7.309], [4.792, 9.648, 9.695], [0.534, 10.145, 6.997], [2.902, 4.169, 6.141], [2.411, 9.718, 8.736], [6.145, 6.303, 10.068], [6.595, 4.036, 5.481], [8.73, 1.84, 11.233], [0.008, 2.388, 7.033], [5.076, 8.964, 20.3], [6.556, 7.457, 12.353], [5.152, 5.124, 12.131], [2.547, 4.286, 11.84], [0.559, 6.25, 8.847], [9.084, 4.483, 6.079], [4.356, 10.031, 15.224], [1.488, 8.949, 7.651], [4.436, 3.767, 9.988], [8.576, 0.774, 6.499], [6.12, 1.372, 5.818], [6.996, 5.216, 7.78], [7.029, 0.372, 6.754], [1.523, 6.7, 11.592], [2.605, 8.134, 6.765], [6.599, 0.377, 8.378], [6.583, 7.89, 6.307], [10.245, 7.477, 16.733], [2.81, 7.837, 18.588], [6.486, 5.487, 24.584], [1.567, 0.239, 22.778], [9.73, 3.655, 20.478], [2.678, 8.986, 23.06], [5.545, 0.963, 19.748], [9.343, 3.737, 22.579], [3.869, 0.558, 16.388], [2.961, 2.375, 16.617], [10.482, 8.178, 14.691], [7.034, 2.016, 19.079], [4.043, 1.989, 24.548], [9.504, 0.211, 20.524], [0.091, 0.235, 24.165], [4.097, 0.239, 22.584], [9.292, 1.988, 24.539], [2.68, 1.988, 23.069], [7.928, 5.486, 23.056], [9.29, 5.491, 24.535], [6.487, 8.982, 24.584], [2.985, 2.111, 20.891], [1.234, 1.987, 24.592], [5.342, 0.233, 24.169], [4.094, 3.736, 22.585], [0.075, 8.961, 20.16], [7.567, 1.845, 13.912], [6.813, 3.734, 22.777], [3.809, 7.23, 20.26], [5.341, 7.234, 24.162], [1.617, 6.971, 16.153], [5.341, 3.735, 24.17], [7.929, 1.986, 23.062], [8.213, 5.44, 20.898], [3.051, 5.499, 21.043], [1.564, 3.737, 22.778], [3.317, 2.742, 18.516], [2.328, 0.204, 19.176], [9.341, 7.235, 22.573], [6.814, 0.235, 22.774], [0.281, 1.749, 20.564], [5.778, 6.651, 19.802], [9.863, 0.73, 16.894], [0.089, 3.736, 24.167], [7.1, 5.256, 19.134], [2.678, 5.488, 23.062], [1.233, 5.489, 24.586], [9.345, 0.24, 22.577], [6.692, 2.102, 17.152], [4.092, 7.234, 22.578], [6.486, 1.983, 24.588], [3.91, 0.144, 20.485], [8.398, 3.704, 18.926], [8.187, 1.918, 20.916], [6.803, 8.414, 19.566], [2.752, 8.904, 20.999], [0.264, 5.339, 20.769], [3.247, 8.957, 14.838], [0.521, 3.498, 18.838], [0.089, 7.236, 24.159], [8.08, 9.126, 20.895], [1.56, 7.237, 22.767], [4.044, 8.984, 24.534], [7.928, 8.985, 23.054], [3.902, 3.891, 20.147], [2.252, 6.762, 13.016], [6.812, 7.236, 22.767], [1.235, 8.983, 24.584], [9.81, 6.943, 20.37], [9.293, 8.987, 24.53], [4.042, 5.489, 24.54], [8.31, 7.028, 18.884], [1.199, 1.538, 17.159], [1.047, 1.34, 13.81], [0.215, 9.386, 17.439], [1.484, 9.071, 18.91], [0.487, 6.749, 18.491], [7.452, 1.134, 12.282], [8.783, 0.736, 18.641], [1.26, 8.273, 11.251], [0.82, 3.704, 11.761], [5.779, 9.211, 15.425], [10.204, 0.662, 14.832], [1.913, 4.287, 16.648], [1.655, 1.972, 19.271], [6.574, 5.014, 17.098], [9.411, 9.598, 14.246], [7.882, 5.663, 15.988], [7.615, 4.29, 14.783], [0.134, 3.969, 17.078], [5.861, 3.742, 19.757], [0.08, 2.905, 13.311], [2.247, 6.053, 17.72], [0.142, 5.604, 11.942], [6.387, 3.377, 15.955], [1.9, 7.833, 14.491], [8.94, 2.909, 14.403], [7.933, 7.512, 15.949], [9.638, 5.495, 16.514], [3.641, 5.42, 18.726], [6.784, 9.163, 17.789], [2.59, 2.113, 14.393]]}, "structure_after_r2SCAN": {"cell_angstrom": [10.5, 10.5, 30.0], "elements": "O O Si O O O O Si Si O O Si O O O Si O O Si Si Si O O Si O O O Si O O Si Si O O O O O Si Si O O O Si Si O O Si O O Si O O O O O O O O O Si O Si Si O O O O Si Si O O Si Hf O O O Hf Hf O O O Hf O Hf O Hf Hf O O Hf Hf O O O O Hf O O O O Hf Hf O Hf Hf O O O O O O O O O Hf Hf Hf Hf O O O O O Hf O O Hf O O O O Hf O O O Hf Hf O O O Hf O O O O Ga O Ga O Ga O O Ga O O O Ga O Ga Ga O Ga O O Ga O Ga Ga Ga O O O O O", "tags": "100010111010110001101101111100110011101101010001000101011110010100001000112212121111212222222122211212122112112211121222122111111112122211221221111111111111111111111111111111", "positions_angstrom": [[6.199, 0.807, 11.05], [0.514, 7.755, 8.207], [7.578, 5.099, 6.245], [5.448, 2.96, 7.599], [0.169, 0.01, 10.838], [6.96, 9.418, 6.028], [7.924, 5.267, 11.641], [7.723, 8.477, 11.81], [3.479, 0.042, 9.592], [1.35, 4.02, 5.661], [1.309, 10.065, 13.085], [0.034, 3.964, 6.645], [0.482, 2.639, 10.311], [4.812, 0.462, 13.812], [3.249, 5.728, 5.891], [6.077, 6.374, 8.499], [7.47, 6.648, 5.671], [9.618, 6.138, 9.662], [9.951, 1.361, 10.298], [3.808, 7.034, 6.655], [4.142, 3.945, 11.545], [8.138, 9.669, 12.86], [5.039, 7.69, 5.826], [7.222, 8.786, 16.117], [9.624, 2.577, 16.14], [7.337, 9.101, 10.379], [4.779, 2.908, 15.124], [6.415, 5.968, 11.604], [6.71, 7.757, 7.932], [0.316, 5.029, 7.837], [6.293, 10.253, 9.845], [4.271, 1.978, 13.848], [4.504, 6.445, 8.029], [2.979, 3.756, 7.732], [4.528, 2.63, 12.411], [2.802, 0.07, 11.068], [9.086, 7.607, 11.748], [4.164, 3.02, 8.556], [9.252, 6.095, 11.211], [8.506, 9.754, 15.783], [4.05, 3.232, 5.408], [1.75, 6.101, 9.976], [5.555, 2.891, 5.993], [1.433, 9.806, 11.502], [9.461, 0.794, 8.839], [3.743, 1.508, 8.964], [9.966, 0.881, 7.309], [4.805, 9.627, 9.654], [0.534, 10.145, 6.997], [2.902, 4.169, 6.141], [2.411, 9.718, 8.736], [6.15, 6.29, 10.064], [6.595, 4.036, 5.481], [8.768, 1.762, 11.277], [0.008, 2.388, 7.033], [5.155, 8.689, 20.22], [6.584, 7.422, 12.341], [5.179, 5.091, 12.126], [2.578, 4.237, 11.797], [0.559, 6.25, 8.847], [9.084, 4.483, 6.079], [4.489, 9.918, 15.076], [1.488, 8.949, 7.651], [4.473, 3.78, 9.962], [8.576, 0.774, 6.499], [6.12, 1.372, 5.818], [6.996, 5.216, 7.78], [7.029, 0.372, 6.754], [1.564, 6.656, 11.542], [2.605, 8.134, 6.765], [6.599, 0.377, 8.378], [6.583, 7.89, 6.307], [10.348, 7.322, 16.628], [2.937, 7.597, 18.45], [6.541, 5.2, 24.45], [1.622, -0.048, 22.644], [9.79, 3.395, 20.359], [2.733, 8.699, 22.926], [5.624, 0.679, 19.597], [9.399, 3.45, 22.446], [4.006, 0.429, 16.246], [3.044, 2.211, 16.521], [10.592, 8.068, 14.597], [7.1, 1.763, 18.94], [4.098, 1.702, 24.414], [9.558, -0.051, 20.4], [0.146, -0.052, 24.031], [4.152, -0.048, 22.45], [9.347, 1.701, 24.406], [2.736, 1.702, 22.935], [7.983, 5.199, 22.922], [9.346, 5.204, 24.402], [6.542, 8.695, 24.451], [3.058, 1.829, 20.769], [1.29, 1.7, 24.458], [5.397, -0.054, 24.035], [4.149, 3.449, 22.451], [0.143, 8.711, 20.072], [7.579, 1.746, 13.936], [6.868, 3.447, 22.643], [3.906, 6.944, 20.143], [5.396, 6.947, 24.029], [1.719, 6.82, 16.039], [5.397, 3.448, 24.036], [7.984, 1.699, 22.928], [8.269, 5.172, 20.77], [3.109, 5.221, 20.915], [1.619, 3.45, 22.645], [3.383, 2.512, 18.417], [2.419, -0.053, 19.033], [9.396, 6.948, 22.439], [6.869, -0.052, 22.641], [0.345, 1.466, 20.442], [5.861, 6.399, 19.673], [9.954, 0.541, 16.803], [0.144, 3.45, 24.034], [7.169, 4.997, 19.009], [2.733, 5.201, 22.928], [1.288, 5.202, 24.452], [9.4, -0.047, 22.444], [6.766, 1.925, 17.02], [4.147, 6.947, 22.444], [6.541, 1.696, 24.455], [3.996, -0.135, 20.354], [8.48, 3.454, 18.799], [8.238, 1.648, 20.783], [6.863, 8.163, 19.421], [2.801, 8.621, 20.84], [0.308, 5.092, 20.62], [3.38, 8.842, 14.686], [0.603, 3.218, 18.739], [0.144, 6.949, 24.026], [8.143, 8.841, 20.756], [1.616, 6.95, 22.634], [4.099, 8.697, 24.401], [7.983, 8.698, 22.92], [3.987, 3.623, 20.045], [2.346, 6.694, 12.925], [6.867, 6.949, 22.633], [1.29, 8.696, 24.451], [9.854, 6.7, 20.258], [9.348, 8.7, 24.396], [4.097, 5.202, 24.406], [8.373, 6.782, 18.759], [1.311, 1.323, 16.99], [1.103, 1.254, 13.757], [0.309, 9.203, 17.372], [1.584, 8.795, 18.855], [0.589, 6.578, 18.376], [7.466, 1.05, 12.301], [8.847, 0.494, 18.513], [1.29, 8.223, 11.194], [0.856, 3.662, 11.756], [5.916, 9.104, 15.246], [10.204, 0.592, 14.71], [1.988, 4.125, 16.572], [1.742, 1.701, 19.168], [6.671, 4.811, 16.973], [9.514, 9.476, 14.146], [7.979, 5.511, 15.9], [7.743, 4.165, 14.672], [0.208, 3.812, 17.022], [5.942, 3.479, 19.629], [0.15, 2.836, 13.284], [2.364, 5.863, 17.602], [0.181, 5.573, 11.913], [6.506, 3.19, 15.8], [2.014, 7.724, 14.426], [9.028, 2.756, 14.37], [8.017, 7.35, 15.801], [9.732, 5.34, 16.435], [3.739, 5.178, 18.62], [6.827, 8.938, 17.65], [2.667, 1.992, 14.293]]}, "run_times": ["melt and quench of 2 cells with the learned potential PET-MAD, 64 runs (174 atoms): 2,351 to 6,699 s each on 4 vCPUs (AMD EPYC, Intel Xeon).", "r²SCAN relaxation, 128 runs (174 atoms): 99 to 1,350 s each on 16 vCPUs (AMD EPYC, Intel Xeon).", "HSE06 single point, 4 runs (174 atoms): 418 to 975 s each on 16 vCPUs (AMD EPYC, Intel Xeon)."]}